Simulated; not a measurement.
{"formula": "GeO", "space_group": "Pbcm", "property": "relaxed structure and formation energy", "method": {"name": "r²SCAN+rVV10", "program": "dft", "known_error": "On layered crystals in our tests, it missed measured formation enthalpies by 0.08 eV per atom and volumes by 1.9% on average. Its competing phases and elements may have used any of our builds. Put on one zero, their energies agreed within 0.13 meV per atom in nine of ten, but about one magnetic run in fifty ended in another state."}, "notes": ["A learned potential took the relaxation's first steps, and DFT finished it. No distortion of lower symmetry was looked for, except any that an order of spins or orbitals brings, so the crystal may be unstable against one.", "The hull is built from a list of measured and predicted phases of these elements, in the same method. Most of those were relaxed by a learned potential and then loosely by DFT, which in a few left the potential's cell as it was.", "The formation energy is relative to diamond Ge and O₂ molecules.", "The gap in r²SCAN+rVV10 is typically 20 to 30% too narrow, by our tests."], "structure": {"cell": {"a": 5.424, "b": 5.008, "c": 4.371}, "sites": [["Ge", "4d", 0.2164, 0.0269, 0.25], ["O", "4d", 0.1161, 0.3957, 0.25]], "relaxed_in": "r²SCAN+rVV10", "before_relaxation": {"source": "a guess, made by putting other elements into another crystal's structure, and relaxing or resizing it with learned potentials", "space_group": "Pbcm", "cell": {"a": 5.647, "b": 5.038, "c": 4.519}, "sites": [["Ge", "4d", 0.205, 0.0321, 0.25], ["O", "4d", 0.1084, 0.3982, 0.25]]}}, "values": {"formation_energy_eV_per_atom": -1.149, "energy_above_hull_meV_per_atom": 278, "cohesive_energy_eV_per_atom": 4.6, "band_gap_eV": 2.5, "gap_is_direct": false, "least_direct_gap_eV": 3.01, "density_g_per_cm3": 4.96, "volume_Å3_per_atom": 14.84, "magnetic_order": "none", "dimensions_of_bonding": 2, "is_polar": false, "nearest_neighbours_Å": {"Ge–O": 1.92}, "neighbours": {"Ge": "4 O (1 at 1.92, 1 at 1.93 and 2 at 2.29 Å, the nearest two 94° apart) [GeO₄, all to one side, with angles of 77, 80, 94 and 146°]", "O": "4 Ge (1 at 1.92, 1 at 1.93 and 2 at 2.29 Å, the nearest two 126° apart)"}, "shortest_distances_of_other_pairs_Å": {"Ge–Ge": 3.13}, "lowest_mixture_of_other_formulas": [{"formula": "GeO2", "space_group": "P4_2/mnm", "share_of_atoms": 0.75, "formation_energy_eV_per_atom": -1.903, "structure_is_from": "the Materials Project"}, {"formula": "Ge", "share_of_atoms": 0.25}], "energy_above_that_mixture_meV_per_atom": 278}, "measured": ["Measured on GeO (phase not stated): formation enthalpy -261.9 kJ/mol (298.15 K, brown form).", "Measured on GeO (phase not stated): formation enthalpy -262 kJ/mol (298 K)."], "notes_on_the_results": {"notes": ["Through its 4 O, Ge shares edges with 4 Ge, and corners with 4 Ge (Ge–O–Ge 126 to 146°).", "The strongest bonds, judged by their lengths, form layers, and the shortest contact between those is Ge–O at 3.68 Å.", "Another structure of this formula, one built by analogy with a form of PbO, in space group Pca2_1, lies 108 meV per atom below the crystal. That structure has a formation energy of −1.257 eV per atom and 15.8 Å³ per atom, and is listed with 8 atoms in its primitive cell. On its own mesh of k-points, that structure's gap is 2.2 eV in r²SCAN+rVV10.", "No moments survive from a start with parallel spins.", "The band gap is indirect, from a point near k = (0, 0.11, 0) to a point near k = (0.5, 0.47, 0.34). The least direct gap lies at a point near k = (0.16, 0, 0). Here k is in the reciprocal axes of the conventional cell."]}, "run_times": {"relaxation_and_ground_state": ["The learned potential PET-MAD, first guess at the structure, which DFT may not use (8 atoms): 8 s on 4 vCPUs (AMD EPYC).", "r²SCAN+rVV10 single point (8 atoms, 72 k-points, spin-polarised): 6 s on 4 vCPUs (AMD EPYC).", "r²SCAN+rVV10 relaxation (8 atoms, 72 k-points, 8 steps): 8 s on 4 vCPUs (AMD EPYC).", "r²SCAN+rVV10 relaxation (8 atoms, 300 k-points, 2 steps): 5 s on 16 vCPUs (AMD EPYC).", "r²SCAN+rVV10 single point with band energies, 3 runs (8 atoms, 72 k-points): from 6 s (bands at 24 k-points) to 7 s (bands at 115 k-points) on 4 vCPUs (AMD EPYC), summing to 19 s.", "Together these used 4.1 vCPU-minutes."]}}